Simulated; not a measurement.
{"formula": "NiPd2", "space_group": "Immm", "property": "plasma frequency and Fermi velocity", "method": {"name": "r²SCAN", "program": "The DFT code and BoltzTraP2 26.3.1", "known_error": "In our tests on 28 metals, its plasma frequencies missed the measured ones by 13% in the median and were mostly too high, most of all in the magnets Fe and FeSn, at 1.7 and 2.6 times the measured."}, "notes": ["BoltzTraP2 interpolated the bands from 1352 irreducible k-points. The sums over the Fermi surface are at 300 K, without spin–orbit coupling, averaged over magnetic domains. The plasma frequency is Drude's, unscreened. All electrons are taken to have one mean free path λ, which isn't calculated. Correlations that make electrons heavier are left out.", "These are the figures of the magnetic order that is given, and can change much with that order.", "The remaining notes are on the crystal's structure and ground state.", "r²SCAN can give a metal moments that are too large, or that the real one lacks, and can choose the wrong order."], "caution": "The crystal's structure or ground state is in some doubt; see the notes after the results.", "structure": {"cell": {"a": 2.726, "b": 3.649, "c": 8.311}, "sites": [["Ni", "2a", 0, 0, 0], ["Pd", "4i", 0, 0, 0.34]], "relaxed_in": "r²SCAN", "starting_structure": "a calculated one from the Alexandria database"}, "values": {"plasma_frequency_eV": 5.85, "rms_fermi_velocity_1e5_m_per_s": 4.8, "resistivity_times_mean_free_path_1e-16_ohm_m2": 8.76, "lowest_plasma_frequency_eV": 5.44, "highest_plasma_frequency_eV": 6.47, "resistivity_times_mean_free_path_along_best_axis_1e-16_ohm_m2": 6.93, "resistivity_times_mean_free_path_along_worst_axis_1e-16_ohm_m2": 10.9, "spin_polarisation_of_current_percent": 32}, "ground_state": {"method": "r²SCAN", "program": "dft", "energy_above_hull_meV_per_atom": 34, "magnetic_order": "ferromagnetic"}, "notes_on_the_results": {"notes": ["The plasma frequency is 6.47 eV along a, 5.59 along c and 5.44 along b, with a root mean square of 5.85.", "The resistivity times λ is 6.93 × 10⁻¹⁶ Ω m² along a, 9.39 along c and 10.9 along b, with a harmonic mean of 8.76.", "The mean plasma frequency is 4.75 eV for the majority spin and 3.41 eV for the minority spin, which add in squares. In these sums the two spins have 0.12 and 0.66 states per eV and atom, with root-mean-square velocities of 9.80 and 3.05 × 10⁵ m/s. With one relaxation time, the current's spin polarisation is 32%, in favour of the majority spin.", "The remaining notes are on the crystal's structure and ground state.", "Another structure of this formula, one from Alexandria in space group I4/mmm, lies 30 meV per atom below the crystal.", "In its magnetic order, a distortion strains the crystal by up to 0.7% and shifts atoms by up to 0.02 Å, which is averaged out in the structure that is given.", "The search for the ground state has two passes, and its times and messages cover both. That descent is used where it ends clearly lower. The competing phases had no such descent, so a magnetic one may have a lower state too, which would raise the crystal against it.", "The filling of the orbitals can lower the symmetry, and so split sites and k-points that would be equivalent. The space group, polarity and names of k-points here are those of the structure with any slight distortion averaged out. To within 0.01 Å, the relaxed atoms themselves have the space group C2/m."]}, "run_times": {"this_property": ["r²SCAN single point with band energies, 4 runs (3 atoms, 5,184 k-points, spin-polarised): from 2.6 min (bands at 676 k-points) to 3.0 min (bands at 524 k-points) on 4 vCPUs (Intel Xeon), summing to 11 min.", "BoltzTraP2, band interpolation and Boltzmann transport, 2 runs (3 atoms, 11 bands): 22 s (524 irreducible k-points) and 31 s (1,352 irreducible k-points) on 4 vCPUs (AMD EPYC).", "Together these used 47 vCPU-minutes."]}}